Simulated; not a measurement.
{"formula": "Nb2MnSi3", "space_group": "P6_3/mmc", "property": "relaxed structure and formation energy", "method": {"name": "r²SCAN", "program": "dft", "known_error": "On magnetic metals in our tests, it missed measured formation enthalpies by 0.08 eV per atom and volumes by 2% on average. Its competing phases and elements may have used any of our builds. Put on one zero, their energies agreed within 0.13 meV per atom in nine of ten, but about one magnetic run in fifty ended in another state."}, "notes": ["A learned potential took the relaxation's first steps, and DFT finished it. No distortion of lower symmetry was looked for, except any that an order of spins or orbitals brings, so the crystal may be unstable against one.", "The hull is built from a list of measured and predicted phases of these elements, in the same method. Most of those were relaxed by a learned potential and then loosely by DFT, which in a few left the potential's cell as it was.", "In our tests the cohesive energies of 22 transition metals missed by 0.4 eV per atom on average, and a compound carries its elements' errors in proportion.", "The states at the Fermi level are averaged over about 0.1 eV.", "The formation energy is relative to bcc Nb, antiferromagnetic δ-Mn (lower in r²SCAN than its usual form) and diamond Si.", "Our list of phases has no other structure of this formula, so none was compared.", "r²SCAN can give a metal moments that are too large, or that the real one lacks, and can choose the wrong order."], "structure": {"cell": {"a": 4.943, "c": 7.592}, "sites": [["Nb", "4f", "1/3", "2/3", 0.0686], ["Mn", "2a", 0, 0, 0], ["Si", "6h", 0.8322, 0.6644, 0.25]], "relaxed_in": "r²SCAN", "before_relaxation": {"source": "a calculated one from the Open Quantum Materials Database", "space_group": "P6_3/mmc", "cell": {"a": 4.98, "c": 7.553}, "sites": [["Nb", "4f", "1/3", "2/3", 0.0675], ["Mn", "2a", 0, 0, 0], ["Si", "6h", 0.8324, 0.6648, 0.25]]}}, "values": {"formation_energy_eV_per_atom": -0.515, "energy_above_hull_meV_per_atom": 58, "cohesive_energy_eV_per_atom": 5.53, "band_gap_eV": 0.0, "states_at_fermi_level_per_eV_per_atom": 0.34, "unenhanced_sommerfeld_coefficient_mJ_per_K2_per_mol_of_atoms": 0.79, "density_g_per_cm3": 6.72, "volume_Å3_per_atom": 13.39, "magnetic_order": "ferromagnetic", "kind_of_order_is_decided_in_this_method": true, "net_moment_μB_per_formula_unit": 1.11, "dimensions_of_bonding": 3, "is_polar": false, "nearest_neighbours_Å": {"Mn–Si": 2.38, "Nb–Nb": 2.75}, "neighbours": {"Nb": "4 Nb (1 at 2.75 and 3 at 3.04 Å), 9 Si (3 at 2.80 and 6 at 2.83 Å) and 3 Mn at 2.90 Å", "Mn": "6 Si at 2.38 Å and 6 Nb at 2.90 Å [icosahedron]", "Si": "2 Mn at 2.38 Å, 4 Si (2 at 2.46 and 2 at 2.49 Å) and 6 Nb (2 at 2.80 and 4 at 2.83 Å) [icosahedron]"}, "shortest_distances_of_other_pairs_Å": {"Mn–Mn": 3.8}, "lowest_mixture_of_other_formulas": [{"formula": "NbSi2", "space_group": "P6_422", "share_of_atoms": 0.5, "formation_energy_eV_per_atom": -0.535, "structure_is_from": "the Materials Project"}, {"formula": "NbMnSi", "space_group": "Pnma", "share_of_atoms": 0.5, "formation_energy_eV_per_atom": -0.61, "structure_is_by_analogy": true}], "energy_above_that_mixture_meV_per_atom": 58}, "notes_on_the_results": {"notes": ["The relaxed crystal is itself among the listed phases, one from OQMD."]}, "run_times": {"relaxation_and_ground_state": ["The learned potential PET-OMat, first guess at the structure, which DFT may not use (12 atoms): 9 s on 4 vCPUs (Intel Xeon).", "r²SCAN single point, 6 runs (12 atoms): from 7 s (75 k-points, spin-polarised) to 15 s (384 k-points, spin-polarised, light settings) on 4 vCPUs (AMD EPYC), summing to 72 s.", "r²SCAN single point, 14 runs (spin-polarised): from 5 s (12 atoms, 320 k-points, light settings) to 31 s (24 atoms, 256 k-points, light settings) on 16 vCPUs (AMD EPYC), summing to 3.8 min.", "r²SCAN relaxation, 5 runs (spin-polarised): from 8 s (12 atoms, 320 k-points, 5 steps) to 25 s (24 atoms, 400 k-points, 4 steps) on 16 vCPUs (AMD EPYC), summing to 80 s.", "r²SCAN single point with band energies (12 atoms, 800 k-points, bands at 129 k-points, spin-polarised): 14 s on 16 vCPUs (AMD EPYC).", "Together these used 92 vCPU-minutes."]}}